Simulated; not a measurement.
{"formula": "Mg2PN3", "space_group": "Cmc2_1", "property": "phonon-limited carrier mobility", "of": {"carriers": "holes"}, "method": {"name": "Iterated Boltzmann equation with all phonons and electron–phonon matrix elements in PBEsol at the structure given, dipoles and quadrupoles included, on bands that our own script fitted to HSE06's, without spin–orbit coupling", "program": "ABINIT 10.8.3, and our DFT code for HSE06's bands", "known_error": "It leaves out defects, dopants and two-phonon scattering, and in our tests on ten mobilities it gave 0.7 to 3.2 times the measured value, and typically 1.7 times."}, "notes": ["The conductivity mass is the harmonic mean over three axes.", "Values without an axis are means over directions.", "The acoustic phonons' share is that of the resistivity's mean over directions, on the coarser mesh of wavevectors.", "The remaining notes are on the crystal's structure and ground state.", "The gap in r²SCAN is typically 20 to 30% too narrow, by our tests."], "structure": {"cell": {"a": 9.724, "b": 5.653, "c": 4.707}, "sites": [["Mg", "8b", 0.1633, 0.1662, 0], ["P", "4a", 0, 0.338, 0.4778], ["N", "4a", 0, 0.3901, 0.1233], ["N", "8b", 0.1405, 0.1969, 0.5496]], "relaxed_in": "r²SCAN", "starting_structure": "a calculated one from the Materials Project"}, "values": {"drift_mobility_300K_cm2_per_V_s": 26, "drift_mobility_by_axis_300K_cm2_per_V_s": {"a": 31, "b": 23, "c": 24}, "weighted_mobility_300K_cm2_per_V_s": 96, "diffusion_coefficient_300K_cm2_per_s": 0.67, "momentum_relaxation_time_300K_fs": 19, "acoustic_branches_share_of_resistance_to_nearest_5_percent": 30, "conductivity_mass_300K_in_electron_masses": 1.3, "conductivity_mass_by_axis_300K_in_electron_masses": {"a": 1.4, "b": 1.9, "c": 0.94}, "density_of_states_mass_of_all_valleys_300K_in_electron_masses": 2.4, "effective_density_of_states_300K_1e19_per_cm3": 9.2, "modelled_seebeck_coefficient_at_1e18_per_cm3_300K_microvolt_per_K": 550, "modelled_highest_power_factor_300K_microwatt_per_cm_K2": 10, "electronic_permittivity": 3.8, "static_permittivity": 9.3, "highest_phonon_energy_meV": 140}, "ground_state": {"method": "r²SCAN", "program": "our DFT code", "energy_above_hull_meV_per_atom": 0, "magnetic_order": "none"}, "notes_on_the_results": {"notes": ["The holes lie in one valley at the zone-boundary point k = (0, 0, 0.5) in the cell's reciprocal vectors. The band's next maximum is 0.29 eV further from the gap, in two valleys near k = (0, 0.67, 0) in the cell's reciprocal vectors. The band nearest the gap holds 78% of the holes, and the next bands hold the rest. The valleys' places and number are PBEsol's.", "The permittivities are PBEsol's, with its gap widened by 1.42 eV, as much as HSE06 widens it between PBEsol's edges. 1/ε∞ − 1/ε₀, together with the polar phonons' energy, sets how strongly those of long wavelength scatter. At shorter wavelengths the scattering keeps more of PBEsol's own screening.", "The Seebeck coefficient and the power factor are from a model with these carriers alone, in which the conductivity is a power of the energy, fitted to the Boltzmann equation's solution. The power factor is the highest within the doping that the model covers, at about 10²⁰ per cm³. The model leaves out scattering by dopants, screening by their carriers, and phonon drag. In our tests on 19 samples of seven crystals, within the doping that it covers, it gave 0.3 to 1.4 times the measured Seebeck coefficients, and typically 0.8 times. It gave 1.2 to 6 times four measured power factors. Whether a crystal with so wide a gap can be doped that far isn't calculated. With a third as many wavevectors the power factor is 10% higher.", "With PBEsol's own bands (conductivity mass 1.4 mₑ) and electronic permittivity (4.3), the mobility would be about the same. With a third as many wavevectors for the carriers, the mobility is 15% higher, so a finer mesh would probably lower it further. That is for the mean. The coarser mesh gives 36 along a, 26 along b and 28 along c."]}, "run_times": {"this_property": ["ABINIT, PBEsol search for band valleys with its ground state (12 atoms): 7.7 min on 32 vCPUs (Intel Xeon).", "ABINIT, PBEsol DFPT electron–phonon coupling with its ground state and iterative Boltzmann mobilities (12 atoms, 36-point q-mesh, k-meshes up to 20×20×26 near the band edge): 5.1 h on 60 vCPUs (AMD EPYC)."]}}